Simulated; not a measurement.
{"formula": "RbLiY2O4", "space_group": "Cmcm", "property": "orbital make-up of the electronic states", "method": {"name": "r²SCAN, with Löwdin's projections of the states", "program": "our DFT code", "known_error": "In our tests on 61 crystals, our DFT code and VASP agreed within 0.05 eV on a centre and 1 point on a share nine times in ten, but another choice of orbitals often changes a share by 10 to 60% of itself, and typically moves a centre by 0.1 eV, or by 0.3 for an early metal's d and 0.7 for a metal's p."}, "notes": ["Our DFT code projects the states on free atoms' orbitals, made orthogonal by Löwdin's method, and our own script averages over energy, so counts and shares are approximate.", "A shell's centre is the mean energy of the middle 80% of its filled states, over all its element's atoms, and its marks are the means around their 10% and 90% points. Its count includes its share of the bonds, so a formally empty shell has one too.", "What a shell has below the lowest energy that is counted, as in the 2s bands of N, O and F, is left out, so its count can be short.", "Energies are from the valence-band top, and states are counted down to −12 eV, or −17 for Rb 4p. A shell may have gaps between its marks, so its centre is a mean and needn't be a level. Weight in a distant band can pull a mark far out, and the centre too.", "The shares of the highest filled and the lowest empty state are means over any states that are degenerate with them. Those within 0.3 eV can differ, since a flatter band nearby can outweigh that state.", "The rest of the states lies in shells that aren't named, such as most elements' outer s, or in no orbital, as between the atoms. Most metals' empty p shells aren't projected on, so their neighbours' counts and shares take in part of that weight.", "The d shell of Y is wide enough to take in part of the neighbours' states, so its weight in the filled states can be too high.", "These states are calculated without spin–orbit coupling, which would split Rb 4p.", "The remaining notes are on the crystal's structure and ground state.", "The gap in r²SCAN is typically 20 to 30% too narrow, by our tests."], "structure": {"cell": {"a": 3.454, "b": 11.624, "c": 11.605}, "sites": [["Rb", "4c", 0, 0.0996, 0.25], ["Li", "4c", 0, 0.8186, 0.25], ["Y", "8f", 0, 0.3653, 0.0586], ["O", "4a", 0, 0, 0], ["O", "4c", 0, 0.3986, 0.25], ["O", "8f", 0, 0.2506, 0.5999]], "relaxed_in": "r²SCAN", "starting_structure": "a calculated one from the Alexandria database"}, "values": {"filled_shells": {"Rb 4p": {"electrons_per_atom": 5.9, "centre_eV": -9.21, "lower_mark_eV": -9.6, "upper_mark_eV": -8.9}, "Y 4d": {"electrons_per_atom": 1.3, "centre_eV": -1.84, "lower_mark_eV": -2.6, "upper_mark_eV": -0.9}, "O 2p": {"electrons_per_atom": 5.1, "centre_eV": -1.28, "lower_mark_eV": -2.4, "upper_mark_eV": -0.3}}, "shares_within_0.3_eV_of_the_valence_band_top_percent": {"O 2p": 94, "Y 4d": 2, "the rest": 4}, "shares_within_0.3_eV_of_the_conduction_band_bottom_percent": {"Y 4d": 71, "O 2p": 7, "the rest": 22}, "shares_of_the_highest_filled_state_percent": {"O 2p": 96, "Y 4d": 1, "the rest": 3}, "shares_of_the_lowest_empty_state_percent": {"Y 4d": 70, "O 2p": 5, "the rest": 25}}, "ground_state": {"method": "r²SCAN", "program": "our DFT code", "energy_above_hull_meV_per_atom": 0, "magnetic_order": "none"}, "notes_on_the_results": {"notes": ["The highest energy at which Rb 4p holds most of the states is −8.65 eV, and the next band begins 5.75 eV above that."]}, "run_times": {"this_property": ["Our DFT code, r²SCAN single point with density of states (16 atoms, 192 k-points, 1,445-point k-mesh for the density of states): 43 s on 16 vCPUs (Intel Xeon)."]}}